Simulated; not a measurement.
{"formula": "Y6In2N", "space_group": "Fm-3m", "property": "orbital make-up of the electronic states", "method": {"name": "r²SCAN, with Löwdin's projections of the states", "program": "our DFT code", "known_error": "In our tests on 61 crystals, our DFT code and VASP agreed within 0.05 eV on a centre and 1 point on a share nine times in ten, but another choice of orbitals often changes a share by 10 to 60% of itself, and typically moves a centre by 0.1 eV, or by 0.3 for an early metal's d and 0.7 for a metal's p."}, "notes": ["Our DFT code projects the states on free atoms' orbitals, made orthogonal by Löwdin's method, and our own script averages over energy, so counts and shares are approximate.", "A shell's centre is the mean energy of the middle 80% of its filled states, over all its element's atoms, and its marks are the means around their 10% and 90% points. Its count includes its share of the bonds, so a formally empty shell has one too.", "What a shell has below the lowest energy that is counted, as in the 2s bands of N, O and F, is left out, so its count can be short.", "Energies are from the Fermi level, and states are counted down to −12 eV, or −17 for In 5s. A shell may have gaps between its marks, so its centre is a mean and needn't be a level. Weight in a distant band can pull a mark far out, and the centre too.", "Densities of states are of both spins, and are converged to about 5%, except beside narrow peaks and in dips. Those at the Fermi level are averaged over about 0.1 eV, so beside a steep edge they take in its tail.", "The rest of the states lies in shells that aren't named, such as most elements' outer s, or in no orbital, as between the atoms. Most metals' empty p shells aren't projected on, so their neighbours' counts and shares take in part of that weight.", "The d shell of Y is wide enough to take in part of the neighbours' states, so its weight in the filled states and at the Fermi level can be too high.", "These states are calculated without spin–orbit coupling, which would split In 5p."], "caution": "The crystal's structure or ground state is in some doubt; see the notes after the results.", "structure": {"cell": {"a": 9.72}, "sites": [["Y", "24e", 0.244, 0, 0], ["In", "8c", 0.25, 0.25, 0.25], ["N", "4a", 0, 0, 0]], "relaxed_in": "r²SCAN", "starting_structure": "a calculated one from the Alexandria database"}, "values": {"filled_shells": {"Y 4d": {"electrons_per_atom": 1.9, "centre_eV": -1.76, "lower_mark_eV": -4.9, "upper_mark_eV": -0.2}, "In 5s": {"electrons_per_atom": 1.2, "centre_eV": -5.91, "lower_mark_eV": -6.5, "upper_mark_eV": -4.5}, "In 5p": {"electrons_per_atom": 2.6, "centre_eV": -1.86, "lower_mark_eV": -3.2, "upper_mark_eV": -1.2}, "N 2p": {"electrons_per_atom": 4.1, "centre_eV": -4.45, "lower_mark_eV": -4.7, "upper_mark_eV": -3.2}}, "states_at_the_fermi_level_per_eV_per_atom": 0.81, "mean_states_per_eV_per_atom_in_ranges_from_the_fermi_level": {"−1.5 to 0 eV": 0.73, "−0.3 to 0 eV": 0.76, "0 to 0.3 eV": 0.87, "0 to 1.5 eV": 1.0}, "shares_at_the_fermi_level_percent": {"Y 4d": 86, "In 5p": 5, "N 2p": 2, "the rest": 7}, "states_at_the_fermi_level_per_eV_per_atom_of_its_element": {"Y 4d": 1.04, "In 5s": 0.005, "In 5p": 0.18, "N 2p": 0.14}}, "ground_state": {"method": "r²SCAN", "program": "our DFT code", "energy_above_hull_meV_per_atom": 61, "magnetic_order": "ferromagnetic", "kind_of_order_is_decided_in_this_method": false}, "notes_on_the_results": {"notes": ["Within 1.5 eV of the Fermi level the density of states, per eV and atom and averaged over about 0.1 eV, is highest (1.68) at −1.25 eV. It stays above half of that from −1.43 to −0.98 eV. Within 1.5 eV of the Fermi level it is lowest (0.13) at −0.70 eV.", "The remaining notes are on the crystal's structure and ground state.", "DFT often gives a metal weak moments that the real one lacks, so this one's may not be real."]}, "run_times": {"this_property": ["Our DFT code, r²SCAN single point with density of states (9 atoms, 7×7×7 k-mesh, 12×12×12 k-mesh for the density of states, spin-polarised): 22 s on 16 vCPUs (AMD EPYC)."]}}